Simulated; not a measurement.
{"formula": "C11H10BrF3N2O3S", "space_group": "P-1", "property": "Bader charges", "method": {"name": "r²SCAN+rVV10, with Bader's analysis of the density", "program": "our DFT code", "known_error": "In our tests on over 100 crystals, our DFT code's and VASP's mean charges of an element differed by 0.01 e in the median, and by about 0.3 e at most, in perchlorates, where our DFT code's match a calculation with all the electrons."}, "notes": ["Sites are numbered by element in the order of the structure's list, and are given only where an element's atoms differ by 0.05 e or more.", "A Bader charge is not an oxidation state: in a salt it's usually smaller, and in an alloy it also counts how the atoms share the space.", "Our own script averages the atoms' charges, and gives any maximum of the density on a bond between two like atoms of a non-metal or metalloid to those atoms.", "The remaining notes are on the crystal's structure and ground state.", "In a crystal of molecules, the gap in r²SCAN+rVV10 was typically 35 to 45% narrower than by G₀W₀ in our tests."], "values": {"mean_charges_e": {"C": 0.34, "H": 0.13, "O": -1.4, "N": -1.28, "S": 3.52, "Br": 0.27, "F": -0.68}, "charges_of_unlike_sites_e": {"C1": 0.0, "C2": -0.02, "C3": 0.0, "C4": 0.48, "C5": 0.5, "C6": 1.77, "C7": 0.5, "C8": -0.01, "C9": 0.01, "C10": -0.01, "C11": 0.51, "H1": 0.12, "H2": 0.12, "H3": 0.12, "H4": 0.16, "H5": 0.14, "H6": 0.14, "H7": 0.14, "H8": 0.1, "H9": 0.11, "H10": 0.11}, "mean_basin_volumes_Å3": {"C": 10.0, "H": 6.0, "O": 18.2, "N": 12.3, "S": 4.8, "Br": 30.9, "F": 15.7}}, "structure": {"cell": {"a": 6.691, "b": 10.369, "c": 10.586, "alpha": 98.01, "beta": 102.77, "gamma": 103.43}, "sites": [["C", "2i", -0.007, 0.1315, 0.3034], ["C", "2i", 0.0207, 0.8269, 0.8167], ["C", "2i", 0.054, 0.3096, 0.182], ["C", "2i", 0.0851, 0.2271, 0.4195], ["C", "2i", 0.1422, 0.4008, 0.3013], ["C", "2i", 0.2982, 0.8484, 0.3485], ["C", "2i", 0.3767, 0.5978, 0.8857], ["C", "2i", 0.429, 0.1364, 0.1066], ["C", "2i", 0.4561, 0.6867, 0.0067], ["C", "2i", 0.4443, 0.1789, 0.9895], ["C", "2i", 0.4892, 0.7695, 0.7757], ["H", "2i", 0.0637, 0.9742, 0.6923], ["H", "2i", 0.0437, 0.3454, 0.0899], ["H", "2i", 0.0854, 0.8995, 0.9093], ["H", "2i", 0.1034, 0.2032, 0.5173], ["H", "2i", 0.1993, 0.5087, 0.3073], ["H", "2i", 0.292, 0.4925, 0.8743], ["H", "2i", 0.3496, 0.0332, 0.1082], ["H", "2i", 0.378, 0.1089, 0.8953], ["H", "2i", 0.4374, 0.6514, 0.096], ["H", "2i", 0.4981, 0.7953, 0.6809], ["O", "2i", 0.0672, 0.644, 0.1599], ["O", "2i", 0.0872, 0.8735, 0.1209], ["O", "2i", 0.1149, 0.2141, 0.7289], ["N", "2i", 0.1571, 0.3577, 0.4154], ["N", "2i", 0.3967, 0.6405, 0.7743], ["S", "2i", 0.0564, 0.7794, 0.209], ["Br", "2i", 0.2789, 0.498, 0.593], ["F", "2i", 0.304, 0.7686, 0.4382], ["F", "2i", 0.3019, 0.9717, 0.4099], ["F", "2i", 0.4758, 0.86, 0.3074]], "relaxed_in": "r²SCAN+rVV10", "starting_structure": "a measured one from the Crystallography Open Database"}, "ground_state": {"method": "r²SCAN+rVV10", "program": "our DFT code", "energy_above_hull_meV_per_atom": 330, "magnetic_order": "none"}, "notes_on_the_results": {"notes": ["The basins leave out 3% of the cell, where the density is under 0.001 electrons per bohr³."]}, "run_times": {"this_property": ["Our DFT code, r²SCAN+rVV10 single point with Bader charges (62 atoms, 72 k-points): 98 s on 16 vCPUs (Intel Xeon)."]}}